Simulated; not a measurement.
{"formula": "Fr2NaAcCl6", "space_group": "Fm-3m", "property": "relaxed structure and formation energy", "method": {"name": "r²SCAN+rVV10", "program": "dft", "known_error": "On compounds with a large volume per atom in our tests, it missed measured formation enthalpies by 0.06 eV per atom and volumes by 1.7% on average."}, "notes": ["A learned potential took the relaxation's first steps, and DFT finished it. No distortion of lower symmetry was looked for, except any that an order of spins or orbitals brings, so the crystal may be unstable against one.", "The values with spin–orbit coupling rest on a further run, with no atom moved. All the others leave it out.", "The hull is built from a list of measured and predicted phases of these elements, in the same method. Most of those were relaxed by a learned potential and then loosely by DFT, which in a few left the potential's cell as it was.", "The formation energy is relative to bcc Fr (a calculated form, as the solid has never been made), bcc Na, fcc Ac and Cl₂ molecules.", "Our list of phases has no other structure of this formula, so none was compared.", "Nearly all the compounds of Fr from which the hull is built are copies of like elements' compounds, so a missing competing phase is likelier than usual.", "The gap of a halide in r²SCAN+rVV10 is typically 25 to 35% too narrow, by our tests."], "values": {"formation_energy_eV_per_atom": -2.51, "energy_above_hull_meV_per_atom": 28, "band_gap_eV": 5.57, "gap_is_direct": true, "least_direct_gap_eV": 5.57, "density_g_per_cm3": 4.41, "volume_Å3_per_atom": 34.19, "magnetic_order": "none", "formation_energy_with_spin_orbit_eV_per_atom": -2.508, "band_gap_with_spin_orbit_eV": 5.55, "least_direct_gap_with_spin_orbit_eV": 5.55, "dimensions_of_bonding": 3, "is_polar": false, "nearest_neighbours_Å": {"Na–Cl": 2.71, "Ac–Cl": 2.84, "Fr–Cl": 3.92}, "neighbours": {"Fr": "12 Cl at 3.92 Å [FrCl₁₂ cuboctahedron]", "Na": "6 Cl at 2.71 Å [NaCl₆ octahedron]", "Ac": "6 Cl at 2.84 Å [AcCl₆ octahedron]", "Cl": "1 Na at 2.71 Å, 1 Ac at 2.84 Å and 4 Fr at 3.92 Å"}, "lowest_mixture_of_other_formulas": [{"formula": "Fr2AcCl5", "space_group": "Pnma", "share_of_atoms": 0.8, "formation_energy_eV_per_atom": -2.635, "structure_is_by_analogy": true}, {"formula": "NaCl", "space_group": "Fm-3m", "share_of_atoms": 0.2, "formation_energy_eV_per_atom": -2.147, "structure_is_from": "the Materials Project"}], "energy_above_that_mixture_meV_per_atom": 28}, "structure": {"cell": {"a": 11.099}, "sites": [["Fr", "8c", 0.25, 0.25, 0.25], ["Na", "4a", 0, 0, 0], ["Ac", "4b", 0.5, 0.5, 0.5], ["Cl", "24e", 0.2439, 0, 0]], "relaxed_in": "r²SCAN+rVV10", "before_relaxation": {"source": "a guess, made by putting other elements into another crystal's structure, with its cell estimated from like compounds, by learned potentials and a fit to DFT's volumes", "space_group": "Fm-3m", "cell": {"a": 11.224}, "sites": [["Fr", "8c", 0.25, 0.25, 0.25], ["Na", "4a", 0, 0, 0], ["Ac", "4b", 0.5, 0.5, 0.5], ["Cl", "24e", 0.2436, 0, 0]]}}, "notes_on_the_results": {"notes": ["Through its 6 Cl, Na shares corners with 6 Ac. Through its 6 Cl, Ac shares corners with 6 Na. That count leaves out Fr.", "The relaxed crystal is itself among the listed phases, one built by analogy with a form of Cs₂NaPrCl₆.", "Francium and actinium have no stable isotopes, so this crystal is radioactive.", "No moments survive from a start with parallel spins.", "The band gap is direct, at Γ."]}, "run_times": {"relaxation_and_ground_state": ["The learned potential PET-MAD, first guess at the structure, which DFT may not use (10 atoms): 15 s on 4 vCPUs (Intel Xeon).", "r²SCAN+rVV10 single point, 3 runs (10 atoms): from 18 s (16 k-points) to 38 s (3×3×3 k-mesh, spin-polarised) on 4 vCPUs (Intel Xeon), summing to 78 s.", "r²SCAN+rVV10 relaxation (10 atoms, 3×3×3 k-mesh, 4 steps): 48 s on 4 vCPUs (Intel Xeon).", "r²SCAN+rVV10 single point with band energies, 2 runs (10 atoms, 3×3×3 k-mesh): 17 s (bands at 2 k-points) and 26 s (bands at 20 k-points) on 4 vCPUs (Intel Xeon).", "r²SCAN+rVV10+SOC single point with band energies (10 atoms, 16 k-points, bands at 6 k-points): 29 s on 16 vCPUs (Intel Xeon).", "Together these used 20 vCPU-minutes."]}}